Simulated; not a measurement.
{"formula": "GaTaO4", "space_group": "Pna2_1", "property": "phonon spectrum", "method": {"name": "harmonic phonons by finite displacements in r²SCAN", "program": "The DFT code for the forces and phonopy 4.13 for the interpolation, with our own scripts for the force constants and sums", "known_error": "In our tests of r²SCAN on insulators without moments, the highest optical frequency at Γ, without any longitudinal shift, was typically 1.3% from the measured one (91 crystals) and the entropy at 298 K 1.2% (62), with nine in ten within about 6 and 4%, but one soft polar mode was 30% too low."}, "notes": ["The force constants are from frozen waves at 8 distinct wavevectors, on a superlattice that is at least 9 Å across.", "The LO–TO splitting is from Born charges and ε∞ found by perturbation theory with r²SCAN.", "The optical frequencies at Γ are without the shift of the longitudinal modes.", "On a superlattice under 10 Å across the displacements may be off by 5% or more, since it has few of the long waves on which they rest.", "The sums over the modes are given whether or not the crystal survives to each temperature, and leave out anharmonicity and thermal expansion.", "An instability between the calculated wavevectors could be missed, as could a weak one to a uniform strain.", "The Debye temperature is that of a Debye spectrum with the same mean frequency, and can lie far from the usual one, which rests on the sound waves.", "The dispersion's lines are in the reciprocal axes of the conventional cell, and run from Γ up to the wave that doubles the primitive cell. A point with * is interpolated, which is least sure for the lowest branches, and can make a real mode imaginary. At ζ = 0 the longitudinal modes have their shift for that direction. On a superlattice under 10 Å across, a low mode with * can be off by half or more, as one was in our test of HfVGe.", "Wavevectors q are in the reciprocal axes of the conventional cell.", "The values leave out spin–orbit coupling.", "The remaining notes are on the crystal's structure and ground state.", "In a wide-gap oxide of Ti, V, Nb, Ta, Mo or W, the gap in r²SCAN is typically 0 to 15% below the measured edge of absorption, by our tests."], "caution": "The crystal's structure or ground state is in some doubt; see the notes after the results.", "values": {"has_imaginary_modes": false, "highest_frequency_cm-1": 851, "optical_frequencies_at_gamma_cm-1": [91, 100, 100, 103, 121, 129, 158, 166, 166, 174, 184, 189, 193, 196, 203, 205, 210, 224, 225, 231, 236, 251, 251, 261, 275, 276, 281, 282, 312, 326, 328, 333, 347, 348, 349, 357, 375, 388, 397, 400, 411, 445, 454, 460, 474, 479, 480, 483, 488, 521, 522, 523, 541, 572, 578, 586, 586, 602, 643, 644, 659, 668, 701, 707, 739, 786, 822, 836, 850], "highest_longitudinal_frequency_at_gamma_cm-1": 851, "frequencies_at_zone_boundary_cm-1": {"q = (0, 1/2, 0)": [53, 53, 63, 63, 104, 104, 119, 119, 125, 125, 168, 168, 172, 172, 185, 185, 202, 202, 218, 218, 228, 228, 240, 240, 258, 258, 280, 280, 292, 292, 315, 315, 319, 319, 335, 335, 346, 346, 366, 366, 393, 393, 405, 405, 462, 462, 468, 468, 474, 474, 488, 488, 530, 530, 559, 559, 575, 575, 605, 605, 636, 636, 667, 667, 690, 690, 768, 768, 811, 811, 845, 845], "q = (1/2, 0, 0)": [60, 60, 79, 79, 108, 108, 133, 133, 138, 138, 166, 166, 172, 172, 198, 198, 205, 205, 216, 216, 231, 231, 247, 247, 258, 258, 280, 280, 286, 286, 311, 311, 326, 326, 355, 355, 382, 382, 404, 404, 411, 411, 433, 433, 441, 441, 449, 449, 467, 467, 476, 476, 498, 498, 550, 550, 578, 578, 619, 619, 625, 625, 669, 669, 705, 705, 728, 728, 806, 806, 836, 836], "q = (1/2, 1/2, 0)": [69, 69, 82, 82, 107, 107, 128, 128, 144, 144, 158, 158, 171, 171, 195, 195, 209, 209, 217, 217, 236, 236, 245, 245, 254, 254, 273, 273, 297, 297, 298, 298, 340, 340, 350, 350, 386, 386, 398, 398, 419, 419, 429, 429, 448, 448, 449, 449, 466, 466, 480, 480, 499, 499, 520, 520, 591, 591, 604, 604, 650, 650, 656, 656, 689, 689, 744, 744, 807, 807, 836, 836], "q = (0, 1/2, 1/2)": [74, 74, 89, 89, 99, 99, 112, 112, 138, 138, 145, 145, 172, 172, 198, 198, 202, 202, 232, 232, 248, 248, 256, 256, 267, 267, 274, 274, 283, 283, 305, 305, 321, 321, 326, 326, 362, 362, 375, 375, 398, 398, 417, 417, 445, 445, 452, 452, 470, 470, 507, 507, 518, 518, 536, 536, 557, 557, 600, 600, 618, 618, 651, 651, 708, 708, 733, 733, 820, 820, 838, 838], "q = (0, 0, 1/2)": [75, 75, 85, 85, 99, 99, 111, 111, 131, 131, 162, 162, 178, 178, 188, 188, 203, 203, 226, 226, 250, 250, 252, 252, 276, 276, 276, 276, 289, 289, 291, 291, 325, 325, 337, 337, 345, 345, 385, 385, 394, 394, 424, 424, 438, 438, 450, 450, 477, 477, 504, 504, 526, 526, 529, 529, 562, 562, 589, 589, 621, 621, 650, 650, 718, 718, 728, 728, 824, 824, 833, 833], "q = (1/2, 1/2, 1/2)": [86, 86, 88, 88, 124, 124, 127, 127, 137, 137, 142, 142, 172, 172, 174, 174, 224, 224, 225, 225, 250, 250, 255, 255, 263, 263, 277, 277, 302, 302, 313, 313, 340, 340, 361, 361, 362, 362, 383, 383, 402, 402, 416, 416, 452, 452, 457, 457, 479, 479, 482, 482, 521, 521, 534, 534, 564, 564, 577, 577, 624, 624, 639, 639, 724, 724, 732, 732, 823, 823, 823, 823], "q = (1/2, 0, 1/2)": [89, 89, 89, 89, 121, 121, 121, 121, 138, 138, 138, 138, 181, 181, 181, 181, 221, 221, 221, 221, 255, 255, 255, 255, 277, 277, 277, 277, 295, 295, 295, 295, 352, 352, 352, 352, 375, 375, 375, 375, 408, 408, 408, 408, 458, 458, 458, 458, 480, 480, 480, 480, 524, 524, 524, 524, 568, 568, 568, 568, 635, 635, 635, 635, 728, 728, 728, 728, 823, 823, 823, 823]}, "dispersion_cm-1": {"(ζ, 0, 0)": {"ζ = 0": [0, 0, 0, 91, 99, 100, 106, 121, 129, 158, 166, 166, 174, 184, 191, 193, 197, 203, 205, 210, 224, 225, 231, 238, 251, 251, 267, 276, 281, 282, 312, 326, 328, 333, 346, 347, 349, 357, 375, 380, 397, 400, 411, 413, 447, 454, 460, 474, 479, 483, 488, 515, 521, 522, 541, 567, 572, 578, 586, 602, 643, 644, 649, 668, 701, 707, 719, 766, 786, 822, 836, 850], "ζ = 1/4*": [41, 44, 82, 85, 91, 107, 110, 123, 140, 143, 164, 166, 179, 187, 194, 198, 199, 205, 210, 211, 225, 228, 233, 249, 251, 254, 274, 278, 283, 288, 308, 324, 326, 336, 338, 358, 360, 374, 387, 387, 403, 407, 415, 421, 439, 452, 458, 467, 467, 475, 479, 499, 512, 518, 536, 566, 574, 579, 601, 605, 637, 637, 657, 675, 691, 716, 718, 753, 792, 818, 833, 846], "ζ = 1/2": [60, 60, 79, 79, 108, 108, 133, 133, 138, 138, 166, 166, 172, 172, 198, 198, 205, 205, 216, 216, 231, 231, 247, 247, 258, 258, 280, 280, 286, 286, 311, 311, 326, 326, 355, 355, 382, 382, 404, 404, 411, 411, 433, 433, 441, 441, 449, 449, 467, 467, 476, 476, 498, 498, 550, 550, 578, 578, 619, 619, 625, 625, 669, 669, 705, 705, 728, 728, 806, 806, 836, 836]}, "(0, ζ, 0)": {"ζ = 0": [0, 0, 0, 91, 100, 102, 103, 121, 129, 158, 166, 170, 174, 184, 189, 193, 196, 203, 205, 224, 225, 227, 236, 251, 251, 261, 271, 275, 276, 281, 312, 312, 326, 328, 333, 347, 348, 353, 357, 375, 388, 397, 400, 418, 445, 460, 467, 479, 480, 481, 483, 492, 521, 523, 540, 572, 578, 586, 586, 602, 639, 644, 659, 668, 698, 707, 739, 786, 800, 822, 836, 851], "ζ = 1/4*": [27, 33, 56, 77, 86, 110, 111, 121, 126, 150, 167, 170, 170, 180, 184, 189, 198, 204, 210, 223, 227, 227, 237, 244, 256, 262, 270, 276, 287, 289, 307, 321, 323, 324, 328, 345, 346, 349, 362, 370, 392, 395, 397, 415, 452, 464, 465, 472, 475, 482, 486, 489, 524, 532, 542, 571, 573, 582, 595, 605, 634, 648, 652, 676, 693, 696, 751, 781, 804, 818, 839, 849], "ζ = 1/2": [53, 53, 63, 63, 104, 104, 119, 119, 125, 125, 168, 168, 172, 172, 185, 185, 202, 202, 218, 218, 228, 228, 240, 240, 258, 258, 280, 280, 292, 292, 315, 315, 319, 319, 335, 335, 346, 346, 366, 366, 393, 393, 405, 405, 462, 462, 468, 468, 474, 474, 488, 488, 530, 530, 559, 559, 575, 575, 605, 605, 636, 636, 667, 667, 690, 690, 768, 768, 811, 811, 845, 845]}, "(0, 0, ζ)": {"ζ = 0": [0, 0, 0, 94, 99, 100, 103, 128, 129, 158, 166, 167, 174, 184, 189, 193, 196, 203, 205, 210, 224, 231, 236, 238, 251, 261, 270, 275, 276, 282, 299, 321, 328, 333, 341, 347, 348, 349, 374, 375, 388, 400, 411, 445, 451, 454, 460, 474, 480, 483, 486, 488, 522, 523, 531, 541, 578, 586, 586, 600, 639, 643, 659, 668, 701, 707, 738, 739, 817, 822, 836, 850], "ζ = 1/4*": [52, 56, 88, 91, 101, 109, 113, 135, 136, 136, 149, 150, 151, 180, 182, 184, 207, 209, 212, 219, 233, 245, 245, 255, 262, 271, 279, 280, 289, 292, 294, 301, 313, 324, 341, 348, 349, 356, 379, 381, 383, 404, 419, 435, 438, 441, 452, 467, 470, 470, 498, 503, 527, 532, 536, 543, 547, 583, 587, 595, 621, 644, 649, 656, 709, 721, 731, 734, 819, 819, 832, 848], "ζ = 1/2": [75, 75, 85, 85, 99, 99, 111, 111, 131, 131, 162, 162, 178, 178, 188, 188, 203, 203, 226, 226, 250, 250, 252, 252, 276, 276, 276, 276, 289, 289, 291, 291, 325, 325, 337, 337, 345, 345, 385, 385, 394, 394, 424, 424, 438, 438, 450, 450, 477, 477, 504, 504, 526, 526, 529, 529, 562, 562, 589, 589, 621, 621, 650, 650, 718, 718, 728, 728, 824, 824, 833, 833]}}, "density_of_states": {"bin_width_cm-1": 50, "percent_of_modes": [0, 5, 9, 8, 9, 10, 7, 7, 7, 8, 6, 5, 5, 3, 4, 1, 5, 0]}, "mean_frequency_cm-1": 383, "mean_frequency_by_element_cm-1": {"Ga": 222, "Ta": 176, "O": 475}, "debye_temperature_of_the_mean_frequency_K": 736, "widest_gap_cm-1": 0, "zero_point_energy_meV_per_atom": 71.3, "vibrational_free_energy_meV_per_atom": {"50 K": 71, "100 K": 70, "200 K": 62, "298 K": 47, "600 K": -34, "1000 K": -196}, "vibrational_entropy_J_per_K_mol_atoms": {"50 K": 1.0, "100 K": 4.1, "200 K": 11.4, "298 K": 18.0, "600 K": 32.6, "1000 K": 44.7}, "isochoric_heat_capacity_J_per_K_mol_atoms": {"50 K": 2.4, "100 K": 7.0, "200 K": 14.3, "298 K": 18.5, "600 K": 22.9, "1000 K": 24.2}, "isochoric_specific_heat_at_298_K_J_per_g_K": 0.352, "mean_on_site_force_constant_N_per_m": {"Ga": 250, "Ta": 505, "O": 244}, "rms_displacement_along_one_axis_at_298_K_Å": {"Ga": 0.067, "Ta": 0.058, "O": 0.071}, "rms_displacement_along_one_axis_at_0_K_Å": {"Ga": 0.037, "Ta": 0.027, "O": 0.052}, "rms_displacement_by_axis_at_298_K_Å": {"Ga": {"a": 0.071, "b": 0.068, "c": 0.061}, "Ta": {"a": 0.06, "b": 0.058, "c": 0.057}, "O": {"a": 0.072, "b": 0.072, "c": 0.069}}}, "structure": {"cell": {"a": 5.57, "b": 9.259, "c": 4.956}, "sites": [["Ga", "4a", 0.0677, 0.1208, 0], ["Ta", "4a", 0.0834, 0.6273, 0.0176], ["O", "4a", 0.1222, 0.2372, 0.3297], ["O", "4a", 0.1371, 0.5089, 0.675], ["O", "4a", 0.1389, 0.0131, 0.6716], ["O", "4a", 0.1463, 0.7412, 0.3314]], "relaxed_in": "r²SCAN", "starting_structure": "a calculated one from the Materials Project"}, "ground_state": {"method": "r²SCAN", "program": "dft", "energy_above_hull_meV_per_atom": 32, "magnetic_order": "none"}, "notes_on_the_results": {"notes": ["The zone's boundary is listed only where a wave doubles the cell. The softest mode there has 62% of its kinetic energy on Ta, 21% on Ga and 18% on O, and moves the atoms mostly along a.", "The spectrum has no gap wider than 6 cm⁻¹.", "The remaining notes are on the crystal's structure and ground state.", "The crystal lies 32 meV per atom above another structure of this formula, one built by analogy with a form of InTaO₄, in space group P2/c."]}, "run_times": {"this_property": ["r²SCAN single point (24 atoms, 64 k-points): 35 s on 4 vCPUs (Intel Xeon).", "r²SCAN single point, 164 runs: from 7 s (24 atoms, 64 k-points) to 97 s (48 atoms, 32 k-points) on 16 vCPUs, summing to 76 min.", "r²SCAN DFPT permittivity and Born charges with their ground state (24 atoms, 36 k-points, further k-points of its own for the field's response): 45 s on 16 vCPUs (Intel Xeon).", "phonopy, phonon spectrum and thermal properties from given force constants (24 atoms): 5 s on 4 vCPUs (AMD EPYC).", "phonopy, phonon density of states from given force constants (24 atoms): 3 s on 4 vCPUs (AMD EPYC).", "phonopy, phonon dispersion from given force constants (24 atoms): 2 s on 4 vCPUs (AMD EPYC).", "Together these used 20 vCPU-hours."]}}